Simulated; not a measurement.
{"material": "Pd₅In₃ on ZnSe(001)", "family": "metallic compounds on III–V and II–VI semiconductors", "design": {"semiconductor": "ZnSe", "face": "(001)", "contact": "Pd5In3"}, "name": "Pd₅In₃ on ZnSe(001)", "semiconductor": "ZnSe", "semiconductor_face": "(001)", "contact": "Pd5In3", "contact_structure": "relaxed from COD 1539292", "contact_space_group": "Pbam", "spin": "none, so any magnetic order is left out", "terminating_element": null, "segregated_element": null, "method": "Periodic cells of alternating semiconductor and contact, each with two interfaces and its own orientation of the contact, which takes the strain. The learned potential PET-MAD chose each cell's endings and arrangement. Our DFT code then relaxed all but the semiconductor's middle in r²SCAN (PAW, 480 eV). A barrier joins r²SCAN's Fermi level to the bulk's HSE06 band edges through the electrostatic potential in that middle, with spin–orbit coupling in the valence edge. It and the interface energy are means of the cell's two interfaces. The interface energy is against the bulk semiconductor and the strained contact, whose strain energy is the learned potential's, at the chemical potentials given, which are in the middle of any range that is left free, and against the pure element for any added atoms. That with no reservoir has each cell at the potentials that favour it least, of those that the two crystals allow. A relaxation has settled once its forces are under 0.12 eV/Å and the next step promises under 0.03 eV, or once they are under 0.35 eV/Å and two steps have gained under 0.03 eV.", "check_against_measurements": {"summary": "This method failed its comparison with measurements on such contacts. Against 47 published barriers of cleanly laid contacts on III–V crystals, nearly all pure metals and two on an antimony-covered face, it was 0.30 eV off (root mean square), and 0.19 eV too low on average. The difference between two contacts on one crystal was 0.22 eV off, which is worse than the 0.17 eV of predicting none, though the difference between two semiconductors under one metal did beat that. These compounds, the ordered alloys and interface energies are unchecked. So these values are this method's, and aren't known to be a real contact's.", "properties": {}}, "notes": ["every interface is clean and at 0 K; the search lets the outer 3 to 4 Å of each crystal mix, which for a reactive metal can take up most or all of the contact, as that may be only 11 Å thick", "the search is short and can miss the lowest arrangement, and the barriers have no image lowering or band bending", "the k-mesh is shifted to leave out the zone's centre, so states at a band's very edge aren't sampled; a negative barrier means that the Fermi level lies in the band, and its size is rough", "VASP supplied the band edges' small steps from the k-mesh to the true extrema, and the spin–orbit shift", "the comparison with measurements above has no II–VI crystal; in a separate one, electron barriers on ZnS, ZnTe and CdTe were nearly 0.4 eV too low"], "caution": "Some of these results are doubtful; see the notes after them.", "electron_barrier_eV": 1.12, "hole_barrier_eV": 1.17, "hse06_band_gap_eV": 2.29, "interface_energy_J_per_m2": 0.91, "interface_energy_with_no_reservoir_J_per_m2": 1.58, "values_are": "means over the cells", "cells_without_a_result": 0, "barrier_standard_error_eV": 0.08, "barrier_standard_error_is": "from the 0.14 eV by which such a contact's cells usually scatter", "chemical_potentials_against_the_elements_eV": {"Zn": -0.85, "Se": -0.85, "Pd": -0.47, "In": -0.78}, "cells": [{"contact_face": "(010)", "contact_strains_percent": [0.2, 0.1], "area_angstrom2": 96.3, "formula": "In40Pd60Se54Zn48", "electron_barrier_eV": 1.13, "hole_barrier_eV": 1.16, "interface_energy_J_per_m2": 0.94, "k_mesh": [6, 2, 1], "largest_force_eV_per_angstrom": 0.044, "relaxation_settled": true, "thickest_mixed_layer_angstrom": 0.0, "contact_atoms": 100, "contact_atoms_over_3.6_angstrom_from_the_semiconductors": 78, "structure_from_the_learned_potential": {"lattice_angstrom": [[4.007, 4.007, 0.0], [-12.022, 12.022, 0.0], [2.12, 0.866, 42.833]], "species": ["Pd", "Pd", "Pd", "Pd", "Pd", "Pd", "Pd", "Pd", "In", "In", "In", "In", "Pd", "Pd", "Pd", "In", "In", "In", "In", "Pd", "Pd", "Se", "Se", "Se", "Se", "Se", "Se", "Zn", "Zn", "Zn", "Zn", "Zn", "Zn", "Se", "Se", "Se", "Se", "Se", "Se", "Zn", "Zn", "Zn", "Zn", "Zn", "Zn", "Se", "Se", "Se", "Se", "Se", "Se", "Zn", "Zn", "Zn", "Zn", "Zn", "Zn", "Se", "Se", "Se", "Se", "Se", "Se", "Zn", "Zn", "Zn", "Zn", "Zn", "Zn", "Se", "Se", "Se", "Se", "Se", "Se", "Zn", "Zn", "Zn", "Zn", "Zn", "Zn", "Se", "Se", "Se", "Se", "Se", "Se", "Zn", "Zn", "Zn", "Zn", "Zn", "Zn", "Se", "Se", "Se", "Se", "Se", "Se", "Zn", "Zn", "Zn", "Zn", "Zn", "Zn", "Se", "Se", "Se", "Se", "Se", "Se", "Zn", "Zn", "Zn", "Zn", "Zn", "Zn", "Se", "Se", "Se", "Se", "Se", "Se", "In", "In", "In", "In", "Pd", "Pd", "Pd", "Pd", "Pd", "Pd", "Pd", "In", "In", "In", "In", "Pd", "Pd", "Pd", "Pd", "Pd", "Pd", "Pd", "Pd", "In", "In", "In", "In", "Pd", "Pd", "Pd", "Pd", "In", "In", "In", "In", "Pd", "Pd", "Pd", "Pd", "Pd", "Pd", "Pd", "Pd", "In", "In", "In", "In", "Pd", "Pd", "Pd", "Pd", "Pd", "Pd", "Pd", "Pd", "In", "In", "In", "In", "Pd", "Pd", "Pd", "Pd", "In", "In", "In", "In", "Pd", "Pd", "Pd", "Pd", "Pd", "Pd", "Pd", "Pd", "In", "In", "In", "In"], "cartesian_positions_angstrom": [[-2.564, 8.389, -15.806], [0.352, 5.466, -15.766], [-8.57, 14.511, -15.706], [-1.58, 3.528, -15.725], [-4.522, 6.47, -15.703], [-5.674, 11.404, -15.578], [-7.689, 9.393, -15.576], [-10.566, 12.484, -15.506], [1.084, 2.991, -14.594], [-5.303, 8.876, -14.571], [-2.066, 5.987, -14.457], [-8.143, 11.903, -14.311], [-6.213, 13.897, -14.308], [-1.2, 1.162, -14.346], [-3.064, 10.631, -14.284], [-5.039, 5.045, -13.473], [0.93, 6.903, -13.48], [-4.534, 12.337, -13.011], [-11.566, 11.746, -12.974], [-0.663, 4.092, -13.002], [-3.455, 7.919, -12.992], [-4.013, 10.023, -11.485], [0.012, 2.008, -11.463], [-7.974, 13.777, -11.332], [-8.039, 10.262, -11.338], [-4.032, 6.151, -11.242], [0.011, 5.815, -11.224], [2.03, 2.024, -9.968], [-6.036, 10.006, -9.976], [-6.087, 6.115, -9.926], [2.082, 5.907, -9.917], [-2.015, 6.007, -9.868], [-10.009, 10.026, -9.886], [-2.015, 8.064, -8.532], [-1.997, 3.955, -8.525], [-5.987, 12.004, -8.514], [-10.028, 12.047, -8.508], [-6.028, 8.065, -8.482], [2.027, 3.958, -8.47], [-4.011, 4.007, -7.104], [-8.007, 12.023, -7.107], [-0.008, 4.0, -7.085], [-3.997, 8.023, -7.087], [-11.998, 12.008, -7.06], [-8.027, 8.03, -7.063], [-8.018, 10.033, -5.662], [-8.009, 14.01, -5.661], [-4.005, 6.012, -5.68], [-4.005, 10.022, -5.664], [-0.002, 2.001, -5.662], [-0.004, 6.01, -5.679], [-2.004, 10.018, -4.25], [-6.011, 10.018, -4.25], [2.004, 6.011, -4.25], [-2.004, 6.011, -4.25], [-6.011, 14.025, -4.25], [2.004, 2.004, -4.25], [-6.011, 8.014, -2.834], [-6.011, 12.022, -2.834], [-2.004, 4.007, -2.834], [-2.004, 8.014, -2.834], [-10.018, 12.022, -2.834], [2.004, 4.007, -2.834], [0.0, 8.014, -1.417], [-4.007, 8.014, -1.417], [4.007, 4.007, -1.417], [0.0, 4.007, -1.417], [-4.007, 12.022, -1.417], [-8.014, 12.022, -1.417], [-4.007, 6.011, 0.0], [-4.007, 10.018, 0.0], [0.0, 2.004, 0.0], [0.0, 6.011, 0.0], [-8.014, 10.018, 0.0], [-8.014, 14.025, 0.0], [2.004, 6.011, 1.417], [-2.004, 6.011, 1.417], [-6.011, 14.025, 1.417], [2.004, 2.004, 1.417], [-2.004, 10.018, 1.417], [-6.011, 10.018, 1.417], [-2.004, 4.007, 2.834], [-2.004, 8.014, 2.834], [-10.018, 12.022, 2.834], [2.004, 4.007, 2.834], [-6.011, 8.014, 2.834], [-6.011, 12.022, 2.834], [4.007, 4.007, 4.25], [0.0, 4.007, 4.25], [-4.007, 12.022, 4.25], [-8.014, 12.022, 4.25], [0.0, 8.014, 4.25], [-4.007, 8.014, 4.25], [0.006, 1.997, 5.67], [-0.004, 6.012, 5.663], [-8.036, 10.025, 5.667], [-8.033, 14.028, 5.681], [-3.993, 6.009, 5.669], [-3.987, 10.017, 5.666], [-6.012, 10.04, 7.038], [2.002, 5.991, 7.07], [-1.979, 9.989, 7.089], [-10.041, 10.042, 7.096], [-1.996, 6.015, 7.094], [-10.029, 14.028, 7.122], [-6.013, 8.04, 8.44], [-5.988, 12.02, 8.484], [-1.961, 3.982, 8.485], [1.931, 4.029, 8.536], [-1.962, 7.998, 8.536], [-10.04, 12.022, 8.553], [-4.056, 8.062, 9.864], [-7.976, 8.052, 9.893], [-0.077, 0.147, 9.923], [-7.953, 12.051, 9.904], [0.104, 7.883, 9.926], [-0.057, 3.98, 10.04], [-3.85, 6.004, 11.179], [-8.314, 14.06, 11.25], [-3.73, 10.038, 11.279], [-8.11, 10.023, 11.346], [0.014, 2.015, 11.49], [-0.164, 6.004, 11.512], [-10.494, 10.821, 13.002], [-5.543, 10.638, 13.064], [1.916, 5.48, 13.086], [-1.245, 8.956, 13.125], [-7.421, 8.635, 13.382], [-2.947, 6.841, 13.392], [-8.797, 12.936, 13.494], [-0.131, 6.788, 14.311], [-3.242, 9.908, 14.524], [3.139, 3.61, 14.48], [-6.04, 12.743, 14.607], [0.996, 1.871, 14.58], [-5.123, 7.836, 14.714], [-1.98, 4.708, 14.667], [-7.982, 10.785, 14.942], [-1.472, 2.268, 15.678], [-10.427, 11.399, 15.82], [-4.464, 5.366, 15.778], [0.536, 4.298, 15.82], [-5.541, 10.281, 16.092], [-7.534, 8.285, 16.098], [-2.491, 7.384, 15.996], [-8.422, 13.367, 16.175], [-2.952, 9.831, 17.218], [-5.962, 12.85, 17.303], [3.042, 3.87, 17.153], [0.056, 6.835, 17.036], [-5.019, 7.741, 17.528], [-8.05, 10.774, 17.661], [0.974, 1.772, 17.42], [-2.028, 4.773, 17.429], [-5.733, 10.029, 18.809], [-8.797, 13.096, 18.834], [0.259, 4.061, 18.653], [-2.714, 7.041, 18.741], [-7.73, 8.043, 18.873], [-10.798, 11.09, 18.706], [-1.749, 2.078, 18.652], [-4.718, 5.019, 18.672], [-3.426, 9.329, 20.008], [-6.481, 12.338, 20.032], [2.532, 3.397, 19.973], [-0.409, 6.344, 19.938], [-5.507, 7.242, 20.358], [-8.573, 10.273, 20.38], [0.462, 1.288, 20.306], [-2.509, 4.273, 20.287], [-6.044, 9.758, 21.511], [-9.055, 12.796, 21.535], [-0.009, 3.788, 21.444], [-3.005, 6.771, 21.481], [-4.043, 11.766, 21.668], [-7.049, 14.799, 21.586], [1.993, 5.795, 21.56], [-0.999, 8.77, 21.561], [-3.526, 9.26, 22.751], [-6.544, 12.289, 22.783], [2.469, 3.272, 22.726], [-0.513, 6.276, 22.711], [-5.476, 7.357, 23.121], [-8.461, 10.355, 23.106], [0.556, 1.329, 23.085], [-2.435, 4.352, 23.054], [-7.775, 8.082, 24.398], [-10.75, 11.044, 24.338], [-1.742, 2.059, 24.3], [-4.733, 5.05, 24.296], [-5.747, 10.08, 24.347], [-8.75, 13.059, 24.392], [0.26, 4.069, 24.308], [-2.735, 7.051, 24.326], [-3.042, 9.787, 25.518], [-6.042, 12.792, 25.688], [2.979, 3.741, 25.502], [-0.021, 6.768, 25.545], [-4.977, 7.831, 25.896], [-7.963, 10.845, 25.865], [1.038, 1.835, 25.849], [-1.95, 4.835, 25.93]]}, "structure_relaxed_in_r2scan": {"lattice_angstrom": [[4.007, 4.007, 0.0], [-12.022, 12.022, 0.0], [2.116, 0.854, 42.842]], "species": ["Pd", "Pd", "Pd", "Pd", "Pd", "Pd", "Pd", "Pd", "In", "In", "In", "In", "Pd", "Pd", "Pd", "In", "In", "In", "In", "Pd", "Pd", "Se", "Se", "Se", "Se", "Se", "Se", "Zn", "Zn", "Zn", "Zn", "Zn", "Zn", "Se", "Se", "Se", "Se", "Se", "Se", "Zn", "Zn", "Zn", "Zn", "Zn", "Zn", "Se", "Se", "Se", "Se", "Se", "Se", "Zn", "Zn", "Zn", "Zn", "Zn", "Zn", "Se", "Se", "Se", "Se", "Se", "Se", "Zn", "Zn", "Zn", "Zn", "Zn", "Zn", "Se", "Se", "Se", "Se", "Se", "Se", "Zn", "Zn", "Zn", "Zn", "Zn", "Zn", "Se", "Se", "Se", "Se", "Se", "Se", "Zn", "Zn", "Zn", "Zn", "Zn", "Zn", "Se", "Se", "Se", "Se", "Se", "Se", "Zn", "Zn", "Zn", "Zn", "Zn", "Zn", "Se", "Se", "Se", "Se", "Se", "Se", "Zn", "Zn", "Zn", "Zn", "Zn", "Zn", "Se", "Se", "Se", "Se", "Se", "Se", "In", "In", "In", "In", "Pd", "Pd", "Pd", "Pd", "Pd", "Pd", "Pd", "In", "In", "In", "In", "Pd", "Pd", "Pd", "Pd", "Pd", "Pd", "Pd", "Pd", "In", "In", "In", "In", "Pd", "Pd", "Pd", "Pd", "In", "In", "In", "In", "Pd", "Pd", "Pd", "Pd", "Pd", "Pd", "Pd", "Pd", "In", "In", "In", "In", "Pd", "Pd", "Pd", "Pd", "Pd", "Pd", "Pd", "Pd", "In", "In", "In", "In", "Pd", "Pd", "Pd", "Pd", "In", "In", "In", "In", "Pd", "Pd", "Pd", "Pd", "Pd", "Pd", "Pd", "Pd", "In", "In", "In", "In"], "cartesian_positions_angstrom": [[-2.586, 8.39, -15.823], [0.35, 5.469, -15.807], [-8.611, 14.493, -15.741], [-1.572, 3.512, -15.716], [-4.538, 6.462, -15.713], [-5.69, 11.387, -15.572], [-7.708, 9.385, -15.584], [-10.599, 12.47, -15.504], [1.022, 2.972, -14.569], [-5.305, 8.859, -14.54], [-2.063, 5.986, -14.457], [-8.174, 11.888, -14.316], [-6.255, 13.88, -14.32], [-1.234, 1.086, -14.376], [-3.078, 10.634, -14.274], [-5.027, 5.038, -13.475], [0.928, 6.874, -13.482], [-4.542, 12.357, -13.011], [-11.547, 11.772, -12.946], [-0.695, 4.146, -12.973], [-3.422, 7.879, -12.995], [-4.009, 10.06, -11.483], [0.036, 1.996, -11.438], [-7.957, 13.801, -11.323], [-8.037, 10.259, -11.33], [-4.03, 6.138, -11.225], [0.032, 5.851, -11.19], [2.04, 2.025, -9.959], [-6.023, 10.008, -9.98], [-6.089, 6.118, -9.923], [2.106, 5.914, -9.902], [-2.01, 6.014, -9.86], [-10.001, 10.03, -9.878], [-2.014, 8.069, -8.525], [-1.991, 3.964, -8.515], [-5.982, 12.005, -8.511], [-10.018, 12.047, -8.496], [-6.028, 8.072, -8.478], [2.04, 3.961, -8.46], [-4.009, 4.01, -7.107], [-7.998, 12.022, -7.107], [0.0, 4.004, -7.086], [-4.0, 8.025, -7.089], [-11.99, 12.009, -7.054], [-8.026, 8.031, -7.062], [-8.016, 10.034, -5.66], [-8.007, 14.01, -5.658], [-4.005, 6.013, -5.679], [-4.004, 10.023, -5.662], [0.0, 2.005, -5.659], [-0.003, 6.015, -5.678], [-2.004, 10.018, -4.25], [-6.011, 10.018, -4.25], [2.004, 6.011, -4.25], [-2.004, 6.011, -4.25], [-6.011, 14.025, -4.25], [2.004, 2.004, -4.25], [-6.011, 8.014, -2.834], [-6.011, 12.022, -2.834], [-2.004, 4.007, -2.834], [-2.004, 8.014, -2.834], [-10.018, 12.022, -2.834], [2.004, 4.007, -2.834], [0.0, 8.014, -1.417], [-4.007, 8.014, -1.417], [4.007, 4.007, -1.417], [0.0, 4.007, -1.417], [-4.007, 12.022, -1.417], [-8.014, 12.022, -1.417], [-4.007, 6.011, 0.0], [-4.007, 10.018, 0.0], [0.0, 2.004, 0.0], [0.0, 6.011, 0.0], [-8.014, 10.018, 0.0], [-8.014, 14.025, 0.0], [2.004, 6.011, 1.417], [-2.004, 6.011, 1.417], [-6.011, 14.025, 1.417], [2.004, 2.004, 1.417], [-2.004, 10.018, 1.417], [-6.011, 10.018, 1.417], [-2.004, 4.007, 2.834], [-2.004, 8.014, 2.834], [-10.018, 12.022, 2.834], [2.004, 4.007, 2.834], [-6.011, 8.014, 2.834], [-6.011, 12.022, 2.834], [4.007, 4.007, 4.25], [0.0, 4.007, 4.25], [-4.007, 12.022, 4.25], [-8.014, 12.022, 4.25], [0.0, 8.014, 4.25], [-4.007, 8.014, 4.25], [0.005, 1.998, 5.669], [-0.002, 6.012, 5.659], [-8.038, 10.027, 5.66], [-8.036, 14.031, 5.68], [-3.992, 6.008, 5.664], [-3.986, 10.018, 5.658], [-6.011, 10.043, 7.026], [2.0, 5.99, 7.065], [-1.978, 9.984, 7.082], [-10.041, 10.053, 7.092], [-1.996, 6.013, 7.091], [-10.03, 14.035, 7.123], [-6.008, 8.038, 8.416], [-5.996, 12.026, 8.463], [-1.963, 3.982, 8.476], [1.926, 4.034, 8.533], [-1.962, 7.997, 8.524], [-10.041, 12.031, 8.549], [-4.061, 8.059, 9.847], [-7.979, 8.06, 9.86], [-0.074, 0.154, 9.916], [-7.954, 12.065, 9.897], [0.097, 7.883, 9.912], [-0.064, 3.979, 10.037], [-3.838, 6.006, 11.168], [-8.279, 14.082, 11.227], [-3.726, 10.044, 11.244], [-8.083, 10.021, 11.314], [-0.006, 2.014, 11.488], [-0.147, 6.011, 11.496], [-10.464, 10.814, 13.006], [-5.55, 10.601, 13.044], [1.923, 5.528, 13.108], [-1.251, 8.948, 13.096], [-7.454, 8.631, 13.387], [-2.985, 6.871, 13.404], [-8.755, 12.959, 13.495], [-0.162, 6.783, 14.325], [-3.242, 9.895, 14.527], [3.118, 3.6, 14.473], [-6.029, 12.714, 14.615], [0.995, 1.833, 14.568], [-5.149, 7.847, 14.739], [-2.013, 4.707, 14.666], [-7.989, 10.793, 14.941], [-1.478, 2.264, 15.705], [-10.447, 11.389, 15.825], [-4.496, 5.366, 15.763], [0.521, 4.3, 15.805], [-5.54, 10.272, 16.119], [-7.535, 8.284, 16.112], [-2.501, 7.376, 16.02], [-8.436, 13.344, 16.202], [-2.953, 9.83, 17.225], [-5.965, 12.863, 17.302], [3.05, 3.863, 17.14], [0.061, 6.835, 17.042], [-5.012, 7.739, 17.537], [-8.033, 10.771, 17.661], [0.972, 1.792, 17.412], [-2.019, 4.768, 17.414], [-5.728, 10.026, 18.823], [-8.806, 13.085, 18.841], [0.265, 4.072, 18.647], [-2.702, 7.033, 18.739], [-7.73, 8.031, 18.878], [-10.797, 11.096, 18.712], [-1.736, 2.079, 18.657], [-4.707, 5.024, 18.675], [-3.42, 9.31, 20.022], [-6.489, 12.333, 20.034], [2.528, 3.392, 19.963], [-0.412, 6.337, 19.944], [-5.511, 7.233, 20.366], [-8.579, 10.26, 20.385], [0.462, 1.284, 20.315], [-2.513, 4.266, 20.286], [-6.037, 9.754, 21.51], [-9.056, 12.789, 21.533], [-0.003, 3.792, 21.429], [-3.002, 6.77, 21.477], [-4.035, 11.767, 21.686], [-7.054, 14.796, 21.598], [2.002, 5.796, 21.563], [-0.998, 8.765, 21.576], [-3.54, 9.254, 22.767], [-6.547, 12.277, 22.782], [2.457, 3.258, 22.718], [-0.522, 6.259, 22.719], [-5.487, 7.346, 23.123], [-8.462, 10.345, 23.107], [0.546, 1.314, 23.089], [-2.449, 4.337, 23.049], [-7.764, 8.09, 24.418], [-10.746, 11.034, 24.337], [-1.753, 2.04, 24.297], [-4.744, 5.043, 24.305], [-5.746, 10.081, 24.362], [-8.745, 13.063, 24.391], [0.248, 4.051, 24.316], [-2.747, 7.049, 24.332], [-3.049, 9.794, 25.546], [-6.038, 12.783, 25.693], [2.986, 3.734, 25.512], [-0.022, 6.762, 25.55], [-4.981, 7.826, 25.919], [-7.979, 10.85, 25.877], [1.042, 1.823, 25.844], [-1.956, 4.828, 25.94]]}}, {"contact_face": "(010)", "contact_strains_percent": [6.2, -5.6], "area_angstrom2": 96.3, "formula": "In28Pd41Se54Zn48", "electron_barrier_eV": 1.11, "hole_barrier_eV": 1.18, "interface_energy_J_per_m2": 0.89, "rough_electron_barriers_at_the_semiconductors_upper_and_lower_faces_from_the_field_in_its_middle_eV": [0.88, 1.33], "k_mesh": [4, 2, 1], "largest_force_eV_per_angstrom": 0.087, "relaxation_settled": true, "thickest_mixed_layer_angstrom": 0.0, "contact_atoms": 69, "contact_atoms_over_3.6_angstrom_from_the_semiconductors": 48, "structure_from_the_learned_potential": {"lattice_angstrom": [[8.015, 0.0, 0.0], [0.0, 12.022, 0.0], [1.978, -4.538, 37.463]], "species": ["In", "In", "In", "In", "Pd", "Pd", "Pd", "Pd", "Pd", "Pd", "Pd", "Pd", "In", "In", "In", "In", "Pd", "Pd", "In", "In", "In", "In", "Se", "Se", "Se", "Se", "Se", "Se", "Zn", "Zn", "Zn", "Zn", "Zn", "Zn", "Se", "Se", "Se", "Se", "Se", "Se", "Zn", "Zn", "Zn", "Zn", "Zn", "Zn", "Se", "Se", "Se", "Se", "Se", "Se", "Zn", "Zn", "Zn", "Zn", "Zn", "Zn", "Se", "Se", "Se", "Se", "Se", "Se", "Zn", "Zn", "Zn", "Zn", "Zn", "Zn", "Se", "Se", "Se", "Se", "Se", "Se", "Zn", "Zn", "Zn", "Zn", "Zn", "Zn", "Se", "Se", "Se", "Se", "Se", "Se", "Zn", "Zn", "Zn", "Zn", "Zn", "Zn", "Se", "Se", "Se", "Se", "Se", "Se", "Zn", "Zn", "Zn", "Zn", "Zn", "Zn", "Se", "Se", "Se", "Se", "Se", "Se", "Zn", "Zn", "Zn", "Zn", "Zn", "Zn", "Se", "Se", "Se", "Se", "Se", "Se", "Pd", "Pd", "Pd", "In", "In", "In", "In", "Pd", "Pd", "Pd", "Pd", "Pd", "Pd", "Pd", "Pd", "In", "In", "In", "In", "Pd", "Pd", "Pd", "Pd", "In", "In", "In", "In", "Pd", "Pd", "Pd", "Pd", "Pd", "Pd", "Pd", "Pd", "In", "In", "In", "In", "Pd", "Pd", "Pd", "Pd", "Pd", "Pd", "Pd", "Pd"], "cartesian_positions_angstrom": [[4.024, 3.802, -16.399], [0.01, 9.767, -16.329], [4.028, 9.608, -16.289], [0.013, 3.663, -16.293], [4.006, 1.054, -16.041], [0.016, 6.9, -16.091], [0.031, 0.775, -15.944], [4.019, 6.824, -15.91], [6.083, 8.477, -14.77], [1.958, 8.494, -14.771], [5.966, 2.73, -14.75], [2.077, 2.736, -14.755], [6.114, 5.647, -14.628], [1.927, 5.649, -14.625], [5.726, 11.737, -14.596], [2.329, 11.683, -14.58], [0.006, 10.737, -13.775], [8.024, 4.228, -13.335], [0.033, 1.428, -13.352], [4.022, 8.056, -13.119], [4.019, 3.556, -13.035], [0.015, 8.134, -12.948], [0.012, 5.98, -11.436], [4.018, 5.862, -11.45], [4.005, 10.117, -11.468], [4.004, 1.651, -11.285], [8.014, 10.24, -11.254], [8.011, 2.459, -11.048], [2.023, 5.98, -9.972], [6.013, 5.979, -9.974], [2.083, 10.032, -9.978], [5.928, 10.03, -9.981], [5.926, 1.983, -9.85], [2.083, 1.989, -9.849], [2.013, 8.001, -8.567], [6.007, 7.999, -8.568], [5.989, 4.032, -8.477], [2.031, 4.035, -8.473], [2.013, 11.992, -8.465], [6.002, 11.988, -8.464], [0.003, 8.003, -7.132], [4.01, 8.014, -7.126], [0.002, 4.014, -7.087], [0.001, 12.0, -7.074], [4.011, 4.048, -7.044], [4.008, 12.02, -7.058], [4.007, 2.017, -5.656], [4.007, 6.049, -5.651], [4.007, 9.999, -5.666], [-0.0, 2.001, -5.669], [-0.0, 6.018, -5.673], [-0.0, 9.989, -5.67], [6.011, 10.018, -4.25], [6.011, 2.004, -4.25], [6.011, 6.011, -4.25], [2.004, 10.018, -4.25], [2.004, 2.004, -4.25], [2.004, 6.011, -4.25], [6.011, 12.022, -2.834], [6.011, 4.007, -2.834], [6.011, 8.014, -2.834], [2.004, 12.022, -2.834], [2.004, 4.007, -2.834], [2.004, 8.014, -2.834], [0.0, 8.014, -1.417], [0.0, 0.0, -1.417], [0.0, 4.007, -1.417], [4.007, 8.014, -1.417], [4.007, 0.0, -1.417], [4.007, 4.007, -1.417], [0.0, 10.018, 0.0], [0.0, 2.004, 0.0], [0.0, 6.011, 0.0], [4.007, 10.018, 0.0], [4.007, 2.004, 0.0], [4.007, 6.011, 0.0], [2.004, 6.011, 1.417], [2.004, 10.018, 1.417], [2.004, 2.004, 1.417], [6.011, 6.011, 1.417], [6.011, 10.018, 1.417], [6.011, 2.004, 1.417], [2.004, 8.014, 2.834], [2.004, 12.022, 2.834], [2.004, 4.007, 2.834], [6.011, 8.014, 2.834], [6.011, 12.022, 2.834], [6.011, 4.007, 2.834], [4.007, 4.007, 4.25], [4.007, 8.014, 4.25], [4.007, 0.0, 4.25], [0.0, 4.007, 4.25], [0.0, 8.014, 4.25], [0.0, 0.0, 4.25], [4.007, 6.009, 5.674], [4.006, 10.024, 5.675], [4.005, 2.0, 5.676], [-0.005, 6.009, 5.674], [-0.003, 10.024, 5.675], [-0.001, 2.0, 5.676], [2.001, 6.002, 7.076], [2.002, 10.034, 7.08], [2.002, 1.989, 7.083], [6.01, 1.994, 7.081], [6.009, 10.029, 7.084], [6.009, 6.009, 7.087], [1.999, 8.022, 8.483], [6.007, 8.025, 8.5], [1.999, 3.99, 8.504], [6.007, 3.991, 8.509], [6.009, 0.005, 8.53], [2.002, 0.001, 8.539], [3.991, 8.034, 9.89], [0.007, 8.036, 9.892], [4.0, 4.019, 9.909], [-0.002, 4.019, 9.911], [4.011, -0.004, 9.954], [-0.005, -0.003, 9.954], [4.002, 6.024, 11.309], [8.01, 6.025, 11.31], [4.016, 10.014, 11.399], [8.0, 10.018, 11.401], [3.999, 2.006, 11.415], [8.006, 2.006, 11.418], [1.998, 5.981, 12.808], [6.004, 5.976, 12.806], [1.99, 11.66, 12.798], [6.003, 8.886, 13.083], [1.997, 3.181, 13.066], [1.998, 8.879, 13.12], [6.001, 3.149, 13.058], [3.948, 1.493, 14.075], [0.042, 1.498, 14.079], [3.996, 7.442, 14.303], [8.007, 7.443, 14.302], [7.998, 4.519, 14.393], [4.007, 4.52, 14.394], [4.026, 10.427, 14.364], [7.974, 10.424, 14.369], [6.002, 0.069, 15.242], [1.994, 0.057, 15.441], [1.993, 6.013, 15.583], [6.002, 6.039, 15.58], [6.0, 2.826, 15.763], [6.001, 8.828, 15.854], [1.995, 2.872, 15.823], [1.994, 8.794, 15.888], [3.993, 10.152, 17.066], [4.025, 4.088, 17.116], [8.009, 10.15, 17.07], [7.976, 4.085, 17.114], [4.04, 1.101, 16.983], [3.996, 7.105, 17.182], [7.962, 1.102, 16.985], [8.005, 7.109, 17.183], [6.0, 11.413, 18.324], [6.001, 5.398, 18.402], [1.992, 11.435, 18.337], [1.992, 5.367, 18.386], [5.999, 2.136, 18.725], [5.998, 8.216, 18.701], [1.995, 2.158, 18.623], [1.995, 8.15, 18.766], [3.997, 3.724, 19.814], [3.967, 9.769, 19.793], [8.001, 3.723, 19.812], [8.028, 9.763, 19.798], [3.963, 0.737, 20.0], [4.061, 6.726, 20.086], [8.035, 0.739, 19.998], [7.939, 6.733, 20.085]]}, "structure_relaxed_in_r2scan": {"lattice_angstrom": [[8.015, 0.0, 0.0], [0.0, 12.022, 0.0], [1.98, -4.526, 37.446]], "species": ["In", "In", "In", "In", "Pd", "Pd", "Pd", "Pd", "Pd", "Pd", "Pd", "Pd", "In", "In", "In", "In", "Pd", "Pd", "In", "In", "In", "In", "Se", "Se", "Se", "Se", "Se", "Se", "Zn", "Zn", "Zn", "Zn", "Zn", "Zn", "Se", "Se", "Se", "Se", "Se", "Se", "Zn", "Zn", "Zn", "Zn", "Zn", "Zn", "Se", "Se", "Se", "Se", "Se", "Se", "Zn", "Zn", "Zn", "Zn", "Zn", "Zn", "Se", "Se", "Se", "Se", "Se", "Se", "Zn", "Zn", "Zn", "Zn", "Zn", "Zn", "Se", "Se", "Se", "Se", "Se", "Se", "Zn", "Zn", "Zn", "Zn", "Zn", "Zn", "Se", "Se", "Se", "Se", "Se", "Se", "Zn", "Zn", "Zn", "Zn", "Zn", "Zn", "Se", "Se", "Se", "Se", "Se", "Se", "Zn", "Zn", "Zn", "Zn", "Zn", "Zn", "Se", "Se", "Se", "Se", "Se", "Se", "Zn", "Zn", "Zn", "Zn", "Zn", "Zn", "Se", "Se", "Se", "Se", "Se", "Se", "Pd", "Pd", "Pd", "In", "In", "In", "In", "Pd", "Pd", "Pd", "Pd", "Pd", "Pd", "Pd", "Pd", "In", "In", "In", "In", "Pd", "Pd", "Pd", "Pd", "In", "In", "In", "In", "Pd", "Pd", "Pd", "Pd", "Pd", "Pd", "Pd", "Pd", "In", "In", "In", "In", "Pd", "Pd", "Pd", "Pd", "Pd", "Pd", "Pd", "Pd"], "cartesian_positions_angstrom": [[4.022, 3.8, -16.394], [0.011, 9.742, -16.334], [4.024, 9.582, -16.292], [0.013, 3.664, -16.289], [4.013, 1.062, -16.061], [0.016, 6.88, -16.101], [0.021, 0.803, -15.957], [4.019, 6.792, -15.937], [6.084, 8.446, -14.781], [1.957, 8.458, -14.781], [5.961, 2.708, -14.77], [2.08, 2.713, -14.771], [6.106, 5.63, -14.615], [1.934, 5.632, -14.613], [5.72, 11.753, -14.6], [2.326, 11.726, -14.593], [0.008, 10.74, -13.801], [8.026, 4.222, -13.324], [0.02, 1.434, -13.353], [4.02, 8.007, -13.105], [4.02, 3.601, -13.039], [0.012, 8.125, -12.941], [0.009, 5.984, -11.42], [4.014, 5.876, -11.392], [4.011, 10.11, -11.502], [4.009, 1.696, -11.288], [8.017, 10.232, -11.264], [8.017, 2.431, -11.039], [2.005, 5.986, -9.946], [6.025, 5.986, -9.948], [2.098, 10.027, -9.999], [5.921, 10.027, -9.998], [5.917, 2.002, -9.844], [2.101, 2.005, -9.843], [2.013, 8.015, -8.558], [6.008, 8.014, -8.558], [5.992, 4.036, -8.457], [2.029, 4.037, -8.455], [2.017, 11.991, -8.478], [6.002, 11.99, -8.478], [0.003, 8.014, -7.132], [4.01, 8.016, -7.125], [0.002, 4.012, -7.075], [0.002, 12.0, -7.087], [4.011, 4.046, -7.036], [4.009, 12.02, -7.066], [4.008, 2.014, -5.655], [4.008, 6.048, -5.647], [4.008, 10.003, -5.665], [0.0, 1.996, -5.668], [0.0, 6.026, -5.67], [0.0, 9.996, -5.669], [6.011, 10.018, -4.25], [6.011, 2.004, -4.25], [6.011, 6.011, -4.25], [2.004, 10.018, -4.25], [2.004, 2.004, -4.25], [2.004, 6.011, -4.25], [6.011, 12.022, -2.834], [6.011, 4.007, -2.834], [6.011, 8.014, -2.834], [2.004, 12.022, -2.834], [2.004, 4.007, -2.834], [2.004, 8.014, -2.834], [0.0, 8.014, -1.417], [0.0, 0.0, -1.417], [0.0, 4.007, -1.417], [4.007, 8.014, -1.417], [4.007, 0.0, -1.417], [4.007, 4.007, -1.417], [0.0, 10.018, 0.0], [0.0, 2.004, 0.0], [0.0, 6.011, 0.0], [4.007, 10.018, 0.0], [4.007, 2.004, 0.0], [4.007, 6.011, 0.0], [2.004, 6.011, 1.417], [2.004, 10.018, 1.417], [2.004, 2.004, 1.417], [6.011, 6.011, 1.417], [6.011, 10.018, 1.417], [6.011, 2.004, 1.417], [2.004, 8.014, 2.834], [2.004, 12.022, 2.834], [2.004, 4.007, 2.834], [6.011, 8.014, 2.834], [6.011, 12.022, 2.834], [6.011, 4.007, 2.834], [4.007, 4.007, 4.25], [4.007, 8.014, 4.25], [4.007, 0.0, 4.25], [0.0, 4.007, 4.25], [0.0, 8.014, 4.25], [0.0, 0.0, 4.25], [4.007, 6.01, 5.677], [4.007, 10.022, 5.673], [4.004, 2.002, 5.67], [-0.004, 6.01, 5.677], [-0.003, 10.022, 5.673], [0.0, 2.002, 5.67], [2.001, 6.004, 7.087], [2.002, 10.03, 7.081], [2.002, 1.998, 7.082], [6.009, 2.005, 7.075], [6.009, 10.025, 7.088], [6.009, 6.017, 7.098], [2.0, 8.024, 8.493], [6.008, 8.03, 8.517], [1.999, 3.993, 8.509], [6.007, 3.997, 8.506], [6.009, 0.013, 8.511], [2.002, 0.005, 8.524], [3.987, 8.037, 9.917], [0.013, 8.038, 9.917], [4.003, 4.023, 9.921], [-0.005, 4.024, 9.921], [4.014, 0.001, 9.932], [-0.009, 0.003, 9.931], [4.0, 6.023, 11.314], [8.008, 6.024, 11.314], [4.02, 10.047, 11.386], [7.993, 10.05, 11.386], [4.004, 1.996, 11.4], [8.004, 1.997, 11.4], [1.997, 5.982, 12.846], [6.003, 5.964, 12.841], [1.99, 11.564, 12.796], [6.004, 8.885, 13.057], [1.996, 3.214, 13.029], [1.995, 8.853, 13.112], [6.002, 3.157, 13.026], [3.908, 1.516, 14.1], [0.079, 1.519, 14.102], [4.002, 7.465, 14.337], [8.003, 7.464, 14.337], [7.994, 4.506, 14.425], [4.01, 4.506, 14.425], [4.033, 10.407, 14.4], [7.969, 10.405, 14.404], [6.002, 0.078, 15.187], [1.994, 0.048, 15.439], [1.994, 6.003, 15.575], [6.003, 6.034, 15.575], [6.001, 2.822, 15.753], [6.001, 8.814, 15.856], [1.995, 2.893, 15.848], [1.995, 8.768, 15.908], [3.994, 10.148, 17.062], [4.042, 4.094, 17.119], [8.009, 10.145, 17.064], [7.961, 4.092, 17.118], [4.061, 1.099, 16.974], [3.999, 7.088, 17.197], [7.942, 1.099, 16.974], [8.004, 7.09, 17.198], [6.002, 11.405, 18.321], [6.002, 5.408, 18.404], [1.993, 11.448, 18.312], [1.994, 5.357, 18.37], [6.001, 2.132, 18.716], [6.0, 8.22, 18.694], [1.995, 2.162, 18.613], [1.995, 8.135, 18.756], [3.994, 3.741, 19.787], [3.959, 9.782, 19.77], [8.008, 3.739, 19.786], [8.041, 9.778, 19.772], [3.955, 0.741, 19.984], [4.056, 6.732, 20.088], [8.047, 0.743, 19.984], [7.946, 6.736, 20.089]]}}, {"contact_face": "(010)", "contact_strains_percent": [7.0, -6.2], "area_angstrom2": 96.3, "formula": "In41Pd62Se54Zn48", "electron_barrier_eV": 1.13, "hole_barrier_eV": 1.16, "interface_energy_J_per_m2": 0.9, "rough_electron_barriers_at_the_semiconductors_upper_and_lower_faces_from_the_field_in_its_middle_eV": [1.19, 1.08], "k_mesh": [4, 4, 1], "largest_force_eV_per_angstrom": 0.051, "relaxation_settled": true, "thickest_mixed_layer_angstrom": 0.0, "contact_atoms": 103, "contact_atoms_over_3.6_angstrom_from_the_semiconductors": 84, "structure_from_the_learned_potential": {"lattice_angstrom": [[4.007, 8.015, 0.0], [-8.015, 8.015, 0.0], [0.774, 2.824, 43.316]], "species": ["Pd", "Pd", "Pd", "Pd", "Pd", "Pd", "Pd", "Pd", "In", "In", "In", "In", "Pd", "Pd", "Pd", "Pd", "Pd", "In", "In", "Pd", "In", "In", "Se", "Se", "Se", "Se", "Se", "Se", "Zn", "Zn", "Zn", "Zn", "Zn", "Zn", "Se", "Se", "Se", "Se", "Se", "Se", "Zn", "Zn", "Zn", "Zn", "Zn", "Zn", "Se", "Se", "Se", "Se", "Se", "Se", "Zn", "Zn", "Zn", "Zn", "Zn", "Zn", "Se", "Se", "Se", "Se", "Se", "Se", "Zn", "Zn", "Zn", "Zn", "Zn", "Zn", "Se", "Se", "Se", "Se", "Se", "Se", "Zn", "Zn", "Zn", "Zn", "Zn", "Zn", "Se", "Se", "Se", "Se", "Se", "Se", "Zn", "Zn", "Zn", "Zn", "Zn", "Zn", "Se", "Se", "Se", "Se", "Se", "Se", "Zn", "Zn", "Zn", "Zn", "Zn", "Zn", "Se", "Se", "Se", "Se", "Se", "Se", "Zn", "Zn", "Zn", "Zn", "Zn", "Zn", "Se", "Se", "Se", "Se", "Se", "Se", "In", "Pd", "In", "In", "In", "Pd", "In", "Pd", "Pd", "Pd", "Pd", "Pd", "Pd", "In", "In", "In", "In", "Pd", "Pd", "Pd", "Pd", "Pd", "Pd", "Pd", "Pd", "In", "In", "In", "In", "Pd", "Pd", "Pd", "Pd", "In", "In", "In", "In", "Pd", "Pd", "Pd", "Pd", "Pd", "Pd", "Pd", "Pd", "In", "In", "In", "In", "Pd", "Pd", "Pd", "Pd", "Pd", "Pd", "Pd", "Pd", "In", "In", "In", "In", "Pd", "Pd", "Pd", "Pd", "Pd", "Pd", "Pd", "Pd", "In", "In", "In", "In", "Pd", "Pd", "Pd", "Pd", "In", "In", "In", "In"], "cartesian_positions_angstrom": [[-6.07, 9.677, -16.026], [-3.051, 3.734, -16.046], [-1.108, 7.784, -15.782], [-4.164, 13.634, -15.715], [-1.586, 12.674, -15.759], [-0.528, 2.709, -15.701], [1.374, 6.733, -15.715], [-3.659, 8.528, -15.602], [-3.458, 6.055, -14.658], [-1.548, 10.189, -14.616], [1.651, 4.241, -14.597], [3.387, 8.068, -14.485], [-6.106, 7.222, -14.561], [-0.879, 5.326, -14.456], [1.135, 9.547, -14.451], [-4.171, 10.809, -14.063], [-6.881, 9.795, -13.458], [-2.814, 12.949, -13.32], [0.138, 7.5, -13.22], [0.015, 11.92, -13.103], [-1.27, 3.21, -13.008], [-4.55, 8.351, -12.831], [-3.989, 5.992, -11.417], [-0.056, 9.895, -11.444], [-3.945, 14.262, -11.346], [-0.01, 5.683, -11.351], [-4.014, 10.385, -11.311], [-0.027, 1.747, -11.177], [2.058, 5.921, -9.997], [-2.006, 6.021, -9.958], [-1.989, 10.035, -9.947], [-6.001, 6.056, -9.923], [1.853, 9.938, -9.883], [-6.015, 10.13, -9.861], [-2.006, 8.019, -8.536], [-2.031, 3.987, -8.537], [-1.98, 12.045, -8.517], [1.984, 7.934, -8.513], [-5.969, 8.058, -8.502], [2.007, 4.051, -8.426], [-8.004, 8.016, -7.115], [-0.009, 7.996, -7.09], [-4.003, 4.01, -7.08], [-0.04, 4.003, -7.081], [-3.988, 8.022, -7.076], [-3.968, 12.037, -7.07], [-0.006, 1.993, -5.677], [-0.013, 6.006, -5.662], [0.0, 10.008, -5.676], [-4.004, 6.013, -5.666], [-3.999, 10.026, -5.664], [-4.0, 14.044, -5.667], [-6.011, 6.011, -4.25], [-6.011, 10.018, -4.25], [2.004, 6.011, -4.25], [-2.004, 2.004, -4.25], [-2.004, 6.011, -4.25], [-2.004, 10.018, -4.25], [-6.011, 8.014, -2.834], [-6.011, 12.022, -2.834], [2.004, 8.014, -2.834], [-2.004, 4.007, -2.834], [-2.004, 8.014, -2.834], [-2.004, 12.022, -2.834], [-4.007, 4.007, -1.417], [-4.007, 8.014, -1.417], [-4.007, 12.022, -1.417], [-8.014, 8.014, -1.417], [0.0, 4.007, -1.417], [0.0, 8.014, -1.417], [-4.007, 6.011, 0.0], [-4.007, 10.018, 0.0], [-4.007, 14.025, 0.0], [0.0, 2.004, 0.0], [0.0, 6.011, 0.0], [0.0, 10.018, 0.0], [-2.004, 2.004, 1.417], [-2.004, 6.011, 1.417], [-2.004, 10.018, 1.417], [-6.011, 6.011, 1.417], [-6.011, 10.018, 1.417], [2.004, 6.011, 1.417], [-2.004, 4.007, 2.834], [-2.004, 8.014, 2.834], [-2.004, 12.022, 2.834], [-6.011, 8.014, 2.834], [-6.011, 12.022, 2.834], [2.004, 8.014, 2.834], [-8.014, 8.014, 4.25], [0.0, 4.007, 4.25], [0.0, 8.014, 4.25], [-4.007, 4.007, 4.25], [-4.007, 8.014, 4.25], [-4.007, 12.022, 4.25], [-0.018, 1.996, 5.649], [-0.007, 6.014, 5.671], [-0.006, 10.017, 5.653], [-3.986, 6.016, 5.674], [-4.001, 10.019, 5.673], [-4.009, 14.023, 5.692], [-6.033, 10.024, 7.053], [1.992, 9.989, 7.066], [-5.987, 6.011, 7.088], [-1.987, 10.014, 7.091], [1.986, 6.0, 7.106], [-1.993, 6.046, 7.116], [-1.98, 3.986, 8.459], [-5.996, 8.038, 8.486], [-1.982, 12.015, 8.508], [1.918, 3.973, 8.502], [1.929, 8.014, 8.518], [-1.951, 8.049, 8.563], [-4.053, 11.931, 9.826], [-0.014, 0.054, 9.83], [0.057, 11.846, 9.882], [-4.005, 8.17, 9.911], [-0.077, 4.003, 10.008], [-0.002, 8.034, 10.125], [-3.914, 6.027, 11.102], [-4.258, 14.007, 11.135], [0.006, 1.929, 11.363], [-3.845, 10.121, 11.44], [0.362, 10.052, 11.472], [-0.074, 5.946, 11.464], [-2.101, 13.65, 12.493], [-5.966, 10.315, 12.796], [1.964, 4.994, 13.215], [-1.154, 10.639, 13.514], [-3.092, 6.783, 13.61], [-3.646, 11.619, 13.784], [-0.286, 0.92, 13.901], [-0.609, 5.799, 13.932], [-5.648, 7.742, 14.094], [-4.816, 4.99, 14.813], [0.434, 3.32, 14.917], [2.235, 6.984, 14.972], [-2.706, 9.032, 14.981], [-2.23, 3.918, 15.085], [-0.144, 8.096, 15.178], [-3.295, 13.973, 15.322], [-5.186, 10.043, 15.4], [-0.333, 10.536, 16.251], [-2.308, 6.441, 16.257], [-5.337, 12.539, 16.393], [2.195, 9.529, 16.312], [-7.304, 8.489, 16.483], [-2.851, 11.486, 16.592], [0.199, 5.562, 16.598], [-4.771, 7.488, 16.674], [-2.679, 8.992, 17.689], [-4.691, 4.948, 17.612], [2.364, 7.045, 17.68], [0.306, 2.976, 17.628], [-0.197, 8.084, 17.962], [-2.17, 4.099, 17.909], [-3.192, 14.08, 18.061], [-5.25, 10.058, 18.102], [-3.424, 11.682, 19.273], [-5.39, 7.646, 19.315], [1.622, 9.717, 19.092], [-0.391, 5.68, 19.267], [-0.905, 10.668, 19.151], [-2.902, 6.648, 19.094], [0.12, 0.652, 19.293], [2.09, 4.681, 19.159], [-3.538, 9.268, 20.437], [-1.557, 13.228, 20.422], [1.495, 7.314, 20.369], [-0.556, 3.233, 20.41], [-1.056, 8.341, 20.748], [-3.061, 4.346, 20.718], [-4.083, 14.347, 20.851], [-6.074, 10.36, 20.799], [1.095, 9.84, 21.828], [-0.922, 5.84, 21.96], [-5.942, 7.821, 21.972], [-3.923, 11.844, 22.014], [-1.416, 10.816, 22.004], [-3.434, 6.826, 21.934], [-0.419, 0.833, 22.11], [1.582, 4.841, 21.96], [-3.567, 9.357, 23.174], [-1.571, 13.324, 23.153], [1.454, 7.336, 23.129], [-0.549, 3.367, 23.176], [-1.011, 8.292, 23.501], [-3.059, 4.227, 23.465], [-3.996, 14.323, 23.618], [-6.086, 10.221, 23.519], [-3.362, 11.735, 24.859], [-5.431, 7.597, 24.758], [1.632, 9.666, 24.665], [-0.375, 5.685, 24.804], [-0.877, 10.698, 24.736], [-2.881, 6.669, 24.61], [0.115, 0.692, 24.856], [2.13, 4.663, 24.63], [-2.684, 9.08, 25.88], [-4.672, 5.082, 25.922], [2.308, 7.054, 25.939], [0.36, 3.11, 26.038], [-0.135, 8.057, 26.21], [-2.174, 3.963, 26.202], [-3.139, 13.983, 26.468], [-5.17, 9.95, 26.142]]}, "structure_relaxed_in_r2scan": {"lattice_angstrom": [[4.007, 8.015, 0.0], [-8.015, 8.015, 0.0], [0.776, 2.829, 43.297]], "species": ["Pd", "Pd", "Pd", "Pd", "Pd", "Pd", "Pd", "Pd", "In", "In", "In", "In", "Pd", "Pd", "Pd", "Pd", "Pd", "In", "In", "Pd", "In", "In", "Se", "Se", "Se", "Se", "Se", "Se", "Zn", "Zn", "Zn", "Zn", "Zn", "Zn", "Se", "Se", "Se", "Se", "Se", "Se", "Zn", "Zn", "Zn", "Zn", "Zn", "Zn", "Se", "Se", "Se", "Se", "Se", "Se", "Zn", "Zn", "Zn", "Zn", "Zn", "Zn", "Se", "Se", "Se", "Se", "Se", "Se", "Zn", "Zn", "Zn", "Zn", "Zn", "Zn", "Se", "Se", "Se", "Se", "Se", "Se", "Zn", "Zn", "Zn", "Zn", "Zn", "Zn", "Se", "Se", "Se", "Se", "Se", "Se", "Zn", "Zn", "Zn", "Zn", "Zn", "Zn", "Se", "Se", "Se", "Se", "Se", "Se", "Zn", "Zn", "Zn", "Zn", "Zn", "Zn", "Se", "Se", "Se", "Se", "Se", "Se", "Zn", "Zn", "Zn", "Zn", "Zn", "Zn", "Se", "Se", "Se", "Se", "Se", "Se", "In", "Pd", "In", "In", "In", "Pd", "In", "Pd", "Pd", "Pd", "Pd", "Pd", "Pd", "In", "In", "In", "In", "Pd", "Pd", "Pd", "Pd", "Pd", "Pd", "Pd", "Pd", "In", "In", "In", "In", "Pd", "Pd", "Pd", "Pd", "In", "In", "In", "In", "Pd", "Pd", "Pd", "Pd", "Pd", "Pd", "Pd", "Pd", "In", "In", "In", "In", "Pd", "Pd", "Pd", "Pd", "Pd", "Pd", "Pd", "Pd", "In", "In", "In", "In", "Pd", "Pd", "Pd", "Pd", "Pd", "Pd", "Pd", "Pd", "In", "In", "In", "In", "Pd", "Pd", "Pd", "Pd", "In", "In", "In", "In"], "cartesian_positions_angstrom": [[-6.084, 9.682, -16.036], [-3.056, 3.724, -16.062], [-1.122, 7.788, -15.775], [-4.175, 13.624, -15.734], [-1.59, 12.677, -15.782], [-0.545, 2.711, -15.698], [1.359, 6.73, -15.729], [-3.665, 8.531, -15.578], [-3.461, 6.038, -14.662], [-1.549, 10.212, -14.635], [1.623, 4.219, -14.626], [3.396, 8.064, -14.503], [-6.089, 7.219, -14.565], [-0.876, 5.337, -14.436], [1.139, 9.52, -14.47], [-4.185, 10.829, -14.07], [-6.846, 9.753, -13.442], [-2.82, 12.966, -13.33], [0.086, 7.527, -13.195], [0.027, 11.898, -13.106], [-1.284, 3.197, -13.018], [-4.492, 8.336, -12.822], [-3.992, 5.992, -11.406], [-0.067, 9.863, -11.435], [-3.943, 14.256, -11.344], [-0.011, 5.692, -11.342], [-4.036, 10.393, -11.304], [-0.045, 1.763, -11.182], [2.068, 5.919, -9.987], [-2.01, 6.018, -9.946], [-2.006, 10.04, -9.948], [-6.007, 6.049, -9.916], [1.852, 9.928, -9.878], [-6.031, 10.122, -9.852], [-2.011, 8.021, -8.534], [-2.037, 3.98, -8.534], [-1.983, 12.04, -8.51], [1.978, 7.926, -8.508], [-5.977, 8.055, -8.498], [2.002, 4.049, -8.422], [-8.012, 8.015, -7.114], [-0.016, 7.995, -7.089], [-4.007, 4.006, -7.076], [-0.049, 4.002, -7.08], [-3.993, 8.022, -7.076], [-3.97, 12.034, -7.068], [-0.006, 1.995, -5.676], [-0.014, 6.004, -5.663], [-0.0, 10.006, -5.674], [-4.004, 6.013, -5.667], [-3.998, 10.024, -5.663], [-4.0, 14.04, -5.666], [-6.011, 6.011, -4.25], [-6.011, 10.018, -4.25], [2.004, 6.011, -4.25], [-2.004, 2.004, -4.25], [-2.004, 6.011, -4.25], [-2.004, 10.018, -4.25], [-6.011, 8.014, -2.834], [-6.011, 12.022, -2.834], [2.004, 8.014, -2.834], [-2.004, 4.007, -2.834], [-2.004, 8.014, -2.834], [-2.004, 12.022, -2.834], [-4.007, 4.007, -1.417], [-4.007, 8.014, -1.417], [-4.007, 12.022, -1.417], [-8.014, 8.014, -1.417], [0.0, 4.007, -1.417], [0.0, 8.014, -1.417], [-4.007, 6.011, 0.0], [-4.007, 10.018, 0.0], [-4.007, 14.025, 0.0], [0.0, 2.004, 0.0], [0.0, 6.011, 0.0], [0.0, 10.018, 0.0], [-2.004, 2.004, 1.417], [-2.004, 6.011, 1.417], [-2.004, 10.018, 1.417], [-6.011, 6.011, 1.417], [-6.011, 10.018, 1.417], [2.004, 6.011, 1.417], [-2.004, 4.007, 2.834], [-2.004, 8.014, 2.834], [-2.004, 12.022, 2.834], [-6.011, 8.014, 2.834], [-6.011, 12.022, 2.834], [2.004, 8.014, 2.834], [-8.014, 8.014, 4.25], [0.0, 4.007, 4.25], [0.0, 8.014, 4.25], [-4.007, 4.007, 4.25], [-4.007, 8.014, 4.25], [-4.007, 12.022, 4.25], [-0.019, 1.995, 5.648], [-0.003, 6.015, 5.67], [-0.002, 10.018, 5.653], [-3.984, 6.015, 5.675], [-4.0, 10.018, 5.672], [-4.013, 14.024, 5.689], [-6.034, 10.025, 7.048], [1.992, 9.991, 7.073], [-5.989, 6.004, 7.082], [-1.986, 10.01, 7.089], [1.986, 6.008, 7.113], [-1.99, 6.043, 7.122], [-1.975, 3.985, 8.474], [-5.99, 8.036, 8.475], [-1.983, 12.012, 8.503], [1.912, 3.973, 8.496], [1.934, 8.021, 8.525], [-1.946, 8.047, 8.559], [-4.061, 11.927, 9.822], [-0.002, 0.05, 9.826], [0.051, 11.86, 9.883], [-4.0, 8.179, 9.906], [-0.065, 3.994, 10.024], [-0.003, 8.022, 10.133], [-3.912, 6.044, 11.115], [-4.276, 14.003, 11.129], [0.002, 1.904, 11.389], [-3.844, 10.124, 11.437], [0.37, 10.053, 11.452], [-0.077, 5.938, 11.457], [-2.113, 13.617, 12.474], [-5.953, 10.315, 12.816], [1.999, 4.98, 13.247], [-1.088, 10.567, 13.541], [-3.088, 6.674, 13.65], [-3.565, 11.574, 13.769], [-0.306, 0.948, 13.908], [-0.556, 5.773, 13.948], [-5.627, 7.714, 14.072], [-4.883, 4.936, 14.813], [0.427, 3.302, 14.958], [2.233, 7.009, 14.973], [-2.73, 8.979, 14.955], [-2.247, 3.934, 15.099], [-0.167, 8.079, 15.208], [-3.305, 13.989, 15.309], [-5.177, 10.045, 15.39], [-0.34, 10.531, 16.282], [-2.308, 6.446, 16.297], [-5.34, 12.547, 16.375], [2.185, 9.545, 16.338], [-7.305, 8.502, 16.466], [-2.862, 11.488, 16.601], [0.202, 5.58, 16.628], [-4.774, 7.512, 16.675], [-2.681, 9.006, 17.683], [-4.688, 4.971, 17.598], [2.364, 7.054, 17.676], [0.294, 2.986, 17.643], [-0.207, 8.096, 17.982], [-2.177, 4.106, 17.931], [-3.2, 14.076, 18.052], [-5.259, 10.066, 18.086], [-3.427, 11.68, 19.273], [-5.395, 7.649, 19.295], [1.622, 9.721, 19.099], [-0.394, 5.679, 19.278], [-0.908, 10.684, 19.148], [-2.894, 6.668, 19.107], [0.116, 0.655, 19.271], [2.088, 4.681, 19.135], [-3.543, 9.271, 20.435], [-1.563, 13.239, 20.418], [1.485, 7.316, 20.361], [-0.564, 3.242, 20.42], [-1.063, 8.344, 20.742], [-3.073, 4.35, 20.691], [-4.09, 14.352, 20.83], [-6.082, 10.358, 20.778], [1.098, 9.842, 21.819], [-0.932, 5.839, 21.957], [-5.945, 7.825, 21.949], [-3.928, 11.848, 22.001], [-1.42, 10.813, 21.996], [-3.445, 6.825, 21.934], [-0.419, 0.834, 22.101], [1.582, 4.841, 21.948], [-3.568, 9.356, 23.168], [-1.579, 13.328, 23.15], [1.451, 7.332, 23.124], [-0.553, 3.368, 23.186], [-1.005, 8.294, 23.497], [-3.069, 4.223, 23.431], [-3.999, 14.323, 23.598], [-6.086, 10.242, 23.499], [-3.369, 11.727, 24.84], [-5.414, 7.611, 24.733], [1.633, 9.667, 24.648], [-0.364, 5.698, 24.806], [-0.879, 10.696, 24.719], [-2.873, 6.661, 24.593], [0.124, 0.686, 24.825], [2.131, 4.675, 24.621], [-2.7, 9.076, 25.857], [-4.68, 5.082, 25.888], [2.299, 7.08, 25.916], [0.339, 3.111, 26.011], [-0.146, 8.073, 26.208], [-2.187, 3.969, 26.163], [-3.141, 13.982, 26.436], [-5.183, 9.971, 26.118]]}}], "notes_on_the_results": {"notes": ["in cells 1, 2 and 3 the two interfaces together are rich in the semiconductor's anions, as the search could choose among a face's endings and add atoms; a real contact with fewer to draw on could have another barrier", "the search could add or remove atoms at the chemical potentials given, as if from a reservoir, and the interface energy includes what that gained; had the two crystals been their only source, with pure elements left over, the same cells would give 1.58 J/m², or less if those elements reacted in turn", "the calculated gap is 0.2 to 0.4 eV narrower than the measured one"]}, "run_times": ["structure search with the learned potential PET-MAD, 3 runs (171 to 205 atoms): 979 to 1,181 s each on 16 vCPUs (AMD EPYC).", "r²SCAN relaxation in our DFT code, 2 runs (202 to 205 atoms): 185 to 456 s each on 60 vCPUs (AMD EPYC).", "r²SCAN single point in our DFT code (202 atoms): 1,153 s on 60 vCPUs (AMD EPYC).", "r²SCAN relaxation in our DFT code (171 atoms): 718 s on 16 vCPUs (Intel Xeon).", "r²SCAN single point in our DFT code, 2 runs (171 to 205 atoms): 133 to 323 s each on 60 vCPUs (AMD EPYC)."]}